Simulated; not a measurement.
{"subject": "GaAs with Bi on 1.56% of the As sites (3.4×10²⁰ cm⁻³)", "series": ["Dopants on 1.56% of the As sites of GaAs (3.4×10²⁰ cm⁻³)", "Bi on As in GaAs"], "host": {"name": "GaAs", "space_group": "F-43m", "conventional_vectors_ang": {"a": [5.668, 0.0, 0.0], "b": [0.0, 5.668, 0.0], "c": [0.0, 0.0, 5.668]}, "about": "Its lattice was relaxed beforehand in our DFT code, with r²SCAN.", "conduction_edge_at": "Γ", "valence_edge_at": "Γ"}, "cell": {"about": "One neutral dopant in a periodic cell with the undoped lattice, so the dopants form an ordered array, all of them substitutional, with no pairs, clusters or compensating defects. It doesn't show whether so much can be dissolved, or how much of it would be active in a real sample. In particular, one neutral dopant can't form a negative DX centre by taking another's electron.", "formula": "Ga64As63Bi", "nearest_dopants_apart_ang": 16.0, "vectors_ang": [[0.0, 11.336, 11.336], [11.336, 0.0, 11.336], [11.336, 11.336, 0.0]]}, "structure": {"method": "r²SCAN in VASP 6.6.1 (our patched build), on a k-mesh of 3×3×3, through Γ, with our own optimiser. PBEsol first relaxed 6 starts with no symmetry in a cell of 64 atoms: the dopant on its site, with its neighbours moved out or in, with a bond broken in either of two ways, and shaken. r²SCAN then relaxed the lowest few there, each with the symmetry that it nearly had, and the best once more with no symmetry and a bond stretched. The lowest, and up to three others that might be lower at this concentration, were then relaxed in this cell. A form with less symmetry is taken only if it's lower by about 0.03 eV. In r²SCAN, a dopant whose valence differs from the replaced atom's began with a moment, and unless one is given lost it, or was lower without it. A hybrid's own relaxation, which wasn't run, might trap a carrier that this leaves free.", "site": "As site, beside 4 Ga", "point_group": "-43m", "keeps_the_site's_symmetry": true, "dopant's_move_ang": 0.0, "bonds_ang": ["Ga 2.634", "Ga 2.634", "Ga 2.634", "Ga 2.634"], "the_replaced_atom's_bonds_ang": ["Ga 2.454", "Ga 2.454", "Ga 2.454", "Ga 2.454"], "atoms_near_the_dopant_ang": ["Bi 0.000 0.000 0.000", "Ga 1.521 1.521 -1.521", "Ga -1.521 -1.521 -1.521", "Ga 1.521 -1.521 1.521", "Ga -1.521 1.521 1.521", "As 2.866 2.866 0.001", "As -2.866 -2.866 0.000", "As 2.866 0.000 2.866", "As -0.001 -2.866 2.866", "As -2.866 0.000 -2.866", "As -0.001 2.866 -2.866", "As 0.000 2.866 2.866", "As -2.866 -0.001 2.866", "As -2.866 2.866 0.000", "As 0.000 -2.866 -2.866", "As 2.866 -0.001 -2.866", "As 2.866 -2.866 0.000"]}, "lattice_strain": {"method": "r²SCAN in VASP 6.6.1 (our patched build): the doped cell's stress, less the undoped cell's and corrected for the plane waves' cutoff and the forces left on its atoms, over the host's stiffness. This is the strain that would free the cell, to first order, averaged over the dopant's orientations. It includes the free carriers' own effect. The bands below are at the undoped lattice, and the gap's further change is the undoped host's under this strain, in r²SCAN.", "known_error": "Against measured lattices, for 17 dopants in Si, Ge, diamond, GaAs, GaSb and two oxides, the median error in the strain over the dopants' density was 0.25 Å³, or 9%, with every sign right, which passed our check. In those oxides, Nb's in SrTiO₃ was 1% too large, and Sn's in In₂O₃ 37% too small. It has no layered host.", "mean_linear_strain_percent": 0.183, "linear_strain_over_the_dopants'_density_ang3": 5.34, "gap's_further_change_eV": -0.044}, "bands": {"method": "Each method is a self-consistent run in VASP 6.6.1 (our patched build) on the structure above, with a Gaussian smearing of 0.08 eV and no spin–orbit coupling. Our own script unfolds its orbitals by projecting them on the host's Bloch states. A doped cell's band edge is where most of the weight of the host's edge state has gone, so the dopant's own states may lie in the gap beyond it. Where the dopant splits degenerate states, an edge or valley is the mean of those that fold onto one k-point of the cell. Changes are from the same cell with no dopant, and an edge's own shift is against the mean potential at the cores of the host's atoms beyond the dopant's neighbours. A share on an atom is that of the weight within all the atoms' spheres. Carriers count as free where over half of their orbital (or 35%, if that gives a whole number of them) lies on the host's few states nearest the edge, or nearly all on its nearest dozen, and the edge itself holds some. Two filled orbitals that share one such state evenly count as one. The plane waves reach 430 eV, with the PAW files As_GW, Bi_d_GW and Ga_d_GW. The array folds host states near the conduction edge onto each other, and the dopant's self-consistent potential mixes them. The scattering potential is the root-mean-square matrix element between those that first become nearly level, about 0.43 eV from the edge and 0.96 Å⁻¹ apart, times the cell's volume. Where a second band is nearly level at the same wavevector, the mean includes the element with it too, which may be zero by symmetry. In the Born approximation the rate of scattering between them goes as its square. It isn't a mobility, and says nothing of scattering between other states. It's left out where the dopant mixes them strongly with further levels.", "known_error": "For 11 isovalent dopants in tetrahedral hosts and In₂O₃, HSE06's change of gap, with the lattice free, always had the measured sign, and a median error of 0.02 eV, or 18% (15 to 34% in the meta-GGAs). It missed our check on the differences between one host's dopants. In our tests on F in ZnO and Al in Si, a cutoff of 620 eV with finer grids moved the meta-GGAs' change of gap, Fermi level and mass by at most 1%. For Al in 54 atoms of Si, a finer k-mesh moved HSE06's by 3%, 1% and under 1%. The array's shape matters. For 147 dopants in two shapes of cell, scaled to one concentration, r²SCAN's change of gap differed by a median of 0.012 eV (28% of it), and for one in ten by over 0.04 eV, or more than its own size. ", "r²SCAN, a meta-GGA": {"k_mesh": "3×3×3, through Γ", "spin": "It was run without spin.", "outcome": "It gives no free carriers.", "gap_change_eV": -0.039, "conduction_edge": {"shift_eV": 0.009, "weight_kept_percent": 98, "on_the_dopant_percent": 0.4}, "valence_edge": {"shift_eV": 0.048, "weight_kept_percent": 95, "on_the_dopant_percent": 4.5}, "gap_between_the_cell's_filled_and_empty_bands_at_the_k_points_run_eV": 0.886, "next_valleys": [{"band": "conduction", "at": "L", "from_the_edge_when_undoped_eV": 0.41, "change_eV": -0.004}], "conduction_band_at_the_level_that_one_electron_for_each_dopant_would_reach": {"slope_over_the_undoped_band's": 1.0, "at_each_pair_of_k_points": [1.0, 1.0, 1.0, 1.0], "with_only_the_seven_nearest_put_down_to_the_array": 1.0, "with_the_array's_own_slowing": 1.0, "weight_kept_percent": 99, "on_the_dopant_percent": 0.4, "on_the_replaced_atom_when_undoped_percent": 0.6}, "scattering_potential_for_electrons_eV_ang3": 43.0}, "TASK, a meta-GGA made for band gaps": {"k_mesh": "3×3×3, through Γ", "spin": "It was run without spin.", "outcome": "It gives no free carriers.", "gap_change_eV": -0.051, "conduction_edge": {"shift_eV": 0.003, "weight_kept_percent": 98, "on_the_dopant_percent": 0.3}, "valence_edge": {"shift_eV": 0.054, "weight_kept_percent": 94, "on_the_dopant_percent": 4.9}, "gap_between_the_cell's_filled_and_empty_bands_at_the_k_points_run_eV": 1.49, "next_valleys": [{"band": "conduction", "at": "L", "from_the_edge_when_undoped_eV": 0.338, "change_eV": -0.001}], "conduction_band_at_the_level_that_one_electron_for_each_dopant_would_reach": {"slope_over_the_undoped_band's": 1.0, "at_each_pair_of_k_points": [1.0, 1.0, 1.0, 1.0], "with_only_the_seven_nearest_put_down_to_the_array": 1.0, "with_the_array's_own_slowing": 1.0, "weight_kept_percent": 99, "on_the_dopant_percent": 0.3, "on_the_replaced_atom_when_undoped_percent": 0.6}, "scattering_potential_for_electrons_eV_ang3": 45.0}, "LAK, a meta-GGA made for gaps and bonding": {"k_mesh": "3×3×3, through Γ", "spin": "It was run without spin.", "outcome": "It gives no free carriers.", "gap_change_eV": -0.054, "conduction_edge": {"shift_eV": 0.005, "weight_kept_percent": 98, "on_the_dopant_percent": 0.4}, "valence_edge": {"shift_eV": 0.059, "weight_kept_percent": 93, "on_the_dopant_percent": 5.4}, "gap_between_the_cell's_filled_and_empty_bands_at_the_k_points_run_eV": 1.361, "next_valleys": [{"band": "conduction", "at": "L", "from_the_edge_when_undoped_eV": 0.271, "change_eV": -0.001}], "conduction_band_at_the_level_that_one_electron_for_each_dopant_would_reach": {"slope_over_the_undoped_band's": 1.0, "at_each_pair_of_k_points": [1.0, 1.0, 1.0, 1.0], "with_only_the_seven_nearest_put_down_to_the_array": 1.0, "with_the_array's_own_slowing": 1.0, "weight_kept_percent": 99, "on_the_dopant_percent": 0.4, "on_the_replaced_atom_when_undoped_percent": 0.6}, "scattering_potential_for_electrons_eV_ang3": 40.0}, "no_result": {"HSE06": "It wasn't run in this cell."}, "agreement": "The methods agree on the number of free carriers. At the undoped lattice the gap narrows in r²SCAN, TASK and LAK."}, "run_times": ["PBEsol relaxation of a doped cell in VASP, 6 runs (64 atoms): 223 to 331 s each on 8 vCPUs (AMD EPYC).", "r²SCAN relaxation of a doped cell in VASP, 4 runs (64 to 128 atoms): 660 to 8,378 s each on 32 vCPUs (AMD EPYC).", "r²SCAN bands of the doped cell in VASP (128 atoms): 7,074 s on 32 vCPUs (Intel Xeon).", "r²SCAN bands of the undoped cell in VASP (128 atoms): 3,334 s on 32 vCPUs (Intel Xeon).", "TASK bands of the doped cell in VASP (128 atoms): 5,589 s on 32 vCPUs (AMD EPYC).", "TASK bands of the undoped cell in VASP (128 atoms): 2,604 s on 32 vCPUs (AMD EPYC).", "LAK bands of the doped cell in VASP (128 atoms): 3,815 s on 32 vCPUs (AMD EPYC).", "LAK bands of the undoped cell in VASP (128 atoms): 3,151 s on 32 vCPUs (AMD EPYC).", "r²SCAN stress of the doped cell in VASP (128 atoms): 3,680 s on 32 vCPUs (AMD EPYC).", "r²SCAN stress of the undoped cell in VASP (128 atoms): 3,345 s on 32 vCPUs (AMD EPYC)."]}